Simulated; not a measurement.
{"formula": "Cs2Ca2BiAs", "space_group": "P4mm", "property": "band gap", "method": {"name": "HSE06, without phonons or spin–orbit coupling, but for the values that name the coupling", "program": "dft", "known_error": "In our tests on 56 compounds of Tl, Pb or Bi, HSE06 without spin–orbit coupling missed the measured gap by 0.5 eV on average, and was usually too wide."}, "notes": ["The change that spin–orbit coupling makes to the gap is from HSE06 made self-consistent with it.", "In our tests on 16 gaps under 4 eV, HSE06 with the coupling was 0.2 eV narrower than measured on average, and it can be 1 eV narrower in an ionic crystal."], "structure": {"cell": {"a": 5.301, "c": 8.591}, "sites": [["Cs", "1a", 0, 0, 0], ["Cs", "1b", 0.5, 0.5, 0.2591], ["Ca", "2c", 0.5, 0, 0.6493], ["Bi", "1a", 0, 0, 0.4425], ["As", "1b", 0.5, 0.5, 0.8107]], "relaxed_in": "r²SCAN+rVV10", "starting_structure": "a calculated one from the Open Quantum Materials Database"}, "values": {"band_gap_eV": 1.83, "gap_type": "indirect", "valence_top_at": "Z", "conduction_bottom_at": "Γ", "least_direct_gap_eV": 1.87, "least_direct_gap_at": "Γ", "band_gap_with_spin_orbit_eV": 1.37, "least_direct_gap_with_spin_orbit_eV": 1.4}, "ground_state": {"method": "r²SCAN+rVV10", "program": "dft", "energy_above_hull_meV_per_atom": 14, "band_gap_eV": 1.68, "band_gap_with_spin_orbit_eV": 1.27, "magnetic_order": "none"}, "run_times": {"this_property": ["HSE06 single point with band energies, 2 runs (6 atoms): 11 s (18 k-points, bands at 1 k-point) and 26 s (75 k-points, bands at 5 k-points) on 16 vCPUs (Intel Xeon).", "HSE06+SOC single point with band energies (6 atoms, 18 k-points, bands at 1 k-point): 23 s on 16 vCPUs (AMD EPYC).", "Together these used 16 vCPU-minutes."]}}